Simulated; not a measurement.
{"formula": "ScHf3Cu2", "space_group": "P4mm", "property": "orbital make-up of the electronic states", "method": {"name": "r²SCAN, with Löwdin's projections of the states", "program": "our DFT code", "known_error": "In our tests on 61 crystals, our DFT code and VASP agreed within 0.05 eV on a centre and 1 point on a share nine times in ten, but another choice of orbitals often changes a share by 10 to 60% of itself, and typically moves a centre by 0.1 eV, or by 0.3 for an early metal's d and 0.7 for a metal's p."}, "notes": ["Our DFT code projects the states on free atoms' orbitals, made orthogonal by Löwdin's method, and our own script averages over energy, so counts and shares are approximate.", "A shell's centre is the mean energy of the middle 80% of its filled states, over all its element's atoms, and its marks are the means around their 10% and 90% points. Its count includes its share of the bonds, so a formally empty shell has one too.", "Energies are from the Fermi level, and states are counted down to −12 eV, or −17 for Sc 3d and Hf 5d. A shell may have gaps between its marks, so its centre is a mean and needn't be a level. Weight in a distant band can pull a mark far out, and the centre too.", "Densities of states are of both spins, and are converged to about 5%, except beside narrow peaks and in dips. Those at the Fermi level are averaged over about 0.1 eV, so beside a steep edge they take in its tail.", "The rest of the states lies in shells that aren't named, such as most elements' outer s, or in no orbital, as between the atoms. Most metals' empty p shells aren't projected on, so their neighbours' counts and shares take in part of that weight.", "The d shell of Sc is wide enough to take in part of the neighbours' states, so its weight in the filled states and at the Fermi level can be too high.", "These states are calculated without spin–orbit coupling, which would split Hf 5d."], "caution": "The crystal's structure or ground state is in some doubt; see the notes after the results.", "structure": {"cell": {"a": 3.155, "c": 11.265}, "sites": [["Sc", "1a", 0, 0, 0], ["Hf", "1a", 0, 0, 0.3104], ["Hf", "1b", 0.5, 0.5, 0.495], ["Hf", "1b", 0.5, 0.5, 0.8021], ["Cu", "1a", 0, 0, 0.6493], ["Cu", "1b", 0.5, 0.5, 0.1593]], "relaxed_in": "r²SCAN", "starting_structure": "a calculated one from the Open Quantum Materials Database"}, "values": {"filled_shells": {"Sc 3d": {"electrons_per_atom": 1.9, "centre_eV": -1.1, "lower_mark_eV": -3.5, "upper_mark_eV": -0.1}, "Hf 5d": {"electrons_per_atom": 3.2, "centre_eV": -1.64, "lower_mark_eV": -4.1, "upper_mark_eV": -0.2}, "Cu 3d": {"electrons_per_atom": 9.7, "centre_eV": -3.34, "lower_mark_eV": -3.9, "upper_mark_eV": -2.4}}, "states_at_the_fermi_level_per_eV_per_atom": 0.8, "mean_states_per_eV_per_atom_in_ranges_from_the_fermi_level": {"−1.5 to 0 eV": 0.97, "−0.3 to 0 eV": 1.23, "0 to 0.3 eV": 0.63, "0 to 1.5 eV": 0.68}, "shares_at_the_fermi_level_percent": {"Hf 5d": 54, "Sc 3d": 22, "Cu 3d": 3, "the rest": 20}, "states_at_the_fermi_level_per_eV_per_atom_of_its_element": {"Sc 3d": 1.06, "Hf 5d": 0.87, "Cu 3d": 0.083}}, "ground_state": {"method": "r²SCAN", "program": "our DFT code", "energy_above_hull_meV_per_atom": 54, "magnetic_order": "ferromagnetic", "kind_of_order_is_decided_in_this_method": false}, "notes_on_the_results": {"notes": ["Within 1.5 eV of the Fermi level the density of states, per eV and atom and averaged over about 0.1 eV, is highest (1.40) at −0.30 eV. It stays above half of that from −0.53 to +0.08 eV. Within 1.5 eV of the Fermi level it is lowest (0.39) at +0.45 eV.", "The remaining notes are on the crystal's structure and ground state.", "The magnetic order is undecided, since the lowest states are too close to rank with confidence. DFT often gives a metal weak moments that the real one lacks, so this one's may not be real."]}, "run_times": {"this_property": ["Our DFT code, r²SCAN single point with density of states (6 atoms, 484 k-points, 2,646-point k-mesh for the density of states, spin-polarised): 60 s on 16 vCPUs (AMD EPYC)."]}}